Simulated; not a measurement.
{"formula": "Ag3VO4", "space_group": "C2/c", "property": "surface energy and band edges", "of": {"face": "(3 0 -2)", "terminations": ["Ag (out of Ag3VO2), with half a plane of O at 0.17 Å, half a plane of Ag3VO2 at 1.62 Å, O at 1.80 Å, half a plane of O at 3.01 Å, Ag2.5VO2 (out of Ag3VO2) at 3.23 Å and O at 3.43 Å beneath it as cut", "0.5 Ag (out of Ag3VO2), with half a plane of O at 0.13 Å, half a plane of Ag3VO2 at 1.58 Å, O at 1.76 Å, half a plane of O at 2.97 Å, Ag2VO2 (out of Ag3VO2) at 3.19 Å and O at 3.39 Å beneath it as cut"]}, "method": {"name": "r²SCAN on a slab", "program": "dft"}, "notes": ["The cut isn't flat, but goes round some atoms.", "The cut breaks 16.9 Ag–O (2.18 to 2.46 Å) bonds per nm², besides 9.9 Ag–Ag (2.88 to 3.19 Å) contacts, for the two new faces together.", "The slab's two sides differ, so its energy and stress are their means, and any pair of numbers is in the order of the terminations.", "The slab is bare and stoichiometric. A learned potential (PET-OMat) chose its cut.", "The remaining notes are on the crystal's structure and ground state.", "r²SCAN puts Cu's and Ag's filled d levels too high, so such a compound's gap is typically 0.8 to 1.5 eV too narrow, and can close."], "caution": "Some of these results are doubtful; see the notes after them.", "structure": {"cell": {"a": 10.083, "b": 4.986, "c": 10.202, "beta": 115.64}, "sites": [["Ag", "4a", 0, 0, 0], ["Ag", "8f", 0.2378, 0.4528, 0.0945], ["V", "4e", 0, 0.5358, 0.25], ["O", "8f", 0.0931, 0.3329, 0.3979], ["O", "8f", 0.1207, 0.2653, 0.7127]], "relaxed_in": "r²SCAN", "starting_structure": "a measured one from the Crystallography Open Database", "slab": {"atoms": 176, "thickness_A": 17.9, "surface_cell": {"a": 4.99, "b": 28.45, "gamma": 90.0}}}, "values": {"mean_surface_energy_J_per_m2": null, "ionisation_energy_eV": null, "electron_affinity_eV": null}, "ground_state": {"method": "r²SCAN", "program": "dft", "energy_above_hull_meV_per_atom": 0, "magnetic_order": "none"}, "notes_on_the_results": {"notes": ["As cut, the slab has an electric field inside, from a polar cut or from charge that passes between its sides, and it wasn't relaxed. Another termination of this face needn't have one. Such a field tilts a slab's levels, and makes its energy depend on its thickness. So its figures are unreliable, and none is given as a value."], "on_the_method": {"known_error": "None applies, since it gives no value."}}, "run_times": {"this_property": ["The learned potential PET-OMat, first guess at the structure, which DFT may not use (16 atoms): 11 s on 4 vCPUs (AMD EPYC).", "The learned potential PET-OMat, screening and relaxations of candidate slabs, 3 runs (at most 128 atoms): from 2.4 min (1 face) to 13 min (16 faces) on 16 vCPUs (AMD EPYC), summing to 19 min.", "r²SCAN relaxation in a fixed cell, 6 runs (cell with vacuum): from 34 s (64 atoms, 4 k-points, 5 steps) to 5.3 min (112 atoms, 16 k-points, 3 steps) on 16 vCPUs (AMD EPYC), summing to 15 min.", "r²SCAN relaxation in a fixed cell (176 atoms, 16 k-points, cell with vacuum, 9 steps): 14 min on 32 vCPUs (AMD EPYC).", "r²SCAN single point, 14 runs: from 12 s (32 atoms, 36 k-points) to 14 min (176 atoms, 22 k-points, cell with vacuum) on 16 vCPUs (AMD EPYC), summing to 62 min.", "r²SCAN single point, 2 runs (16 atoms): 14 s (75 k-points) and 21 s (81 k-points) on 4 vCPUs (AMD EPYC).", "r²SCAN single point with band energies, 2 runs (bands at 14 k-points, cell with vacuum): 90 s (96 atoms, 9 k-points) and 3.6 min (160 atoms, 6 k-points) on 16 vCPUs (AMD EPYC).", "r²SCAN single point with band energies, 2 runs (16 atoms, bands at 1 k-point): 12 s (50 k-points) and 14 s (64 k-points) on 4 vCPUs (AMD EPYC).", "HSE06 single point with band energies (16 atoms, 64 k-points, bands at 3 k-points): 34 s on 16 vCPUs (AMD EPYC).", "HSE06 single point, 2 runs (4 k-points, cell with vacuum): 2.2 min (64 atoms) and 4.4 min (96 atoms) on 16 vCPUs (AMD EPYC).", "Together these used 36 vCPU-hours.", "These runs were for 4 cuts of its faces together."]}}